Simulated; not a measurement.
{"formula": "NiSbF", "space_group": "Pmn2_1", "property": "electric field gradients and quadrupole couplings", "method": {"name": "r²SCAN", "program": "our DFT code", "known_error": "In our tests on 74 crystals, none a known magnet or with a U, 83 quadrupole couplings lay typically 10% from the measured ones, but small ones can be far off, and in four salts with nearly degenerate d orbitals Fe's Mössbauer splittings were mostly 1.6 to 3 times too large."}, "notes": ["The gradients are for atoms at rest. Vzz is the tensor's principal value of largest size. A coupling is the size of eQVzz/h, for the isotope's tabulated quadrupole moment Q (Stone, IAEA, INDC(NDS)-0833, 2021).", "Spin–orbit coupling is left out, which can move the gradients at and beside Sb. In our tests it moved some heavy elements' by next to nothing, and Bi's in Bi₂Se₃ by over half.", "The gradient at Ni is less sure than the known error says. In our repeats of gradients over 0.3 × 10²¹ V/m² that passed our other checks, our DFT code's and VASP's sizes differed by over a quarter at 17 of 48 sites of Ni and 12 of 44 of Ir, against 4% of all others.", "The gradients are those of the magnetic state, whose order, uneven filling of the orbitals or slight distortion can give a site a gradient or an asymmetry that the structure's symmetry forbids. Where it makes a site's atoms differ, the largest is given. An NQR line leaves out the hyperfine field of that order, which would split it.", "The remaining notes are on the crystal's structure and ground state.", "Without a U, r²SCAN can turn an insulating oxide or halide with moments into a metal.", "r²SCAN can give a metal moments that are too large, or that the real one lacks, and can choose the wrong order."], "caution": "Some of these results are doubtful; see the notes after them.", "structure": {"cell": {"a": 3.547, "b": 6.05, "c": 4.73}, "sites": [["Ni", "2a", 0, 0.1865, 0], ["Sb", "2a", 0, 0.5724, 0.2392], ["F", "2a", 0, 0.946, 0.7081]], "relaxed_in": "r²SCAN", "starting_structure": "a calculated one from the Open Quantum Materials Database"}, "values": {"sites": {"Ni": {"Vzz_1e21_V_per_m2": -2.79, "asymmetry": 0.85, "isotope": "61Ni", "quadrupole_coupling_size_MHz": 10.9, "highest_NQR_line_MHz": 6.09}, "Sb": {"Vzz_1e21_V_per_m2": -33.0, "asymmetry": 0.42, "Vzz_axis": "at 15° to its shortest bond (to Ni)", "isotope": "121Sb", "quadrupole_coupling_size_MHz": 433, "highest_NQR_line_MHz": 126}, "F": {"Vzz_1e21_V_per_m2": -9.09, "asymmetry": 0.32}}}, "ground_state": {"method": "r²SCAN", "program": "our DFT code", "energy_above_hull_meV_per_atom": 446, "magnetic_order": "antiferromagnetic"}, "notes_on_the_results": {"notes": ["By Löwdin's projections, Sb's p orbital along the axis of Vzz holds 1.33 electrons, and the two across it 1.00 each on average. These counts move charge from anions to cations, so they compare only between sites with like neighbours, and to about 0.03 electron. In our tests such counts followed large changes of a gradient, but not always those of about 10%.", "At Ni and F, a coarser mesh of k-points may change the gradient by up to a quarter, or by 0.04 × 10²¹ V/m² where it is small.", "Where the asymmetry is near 1, Vzz's sign and axis say little.", "The remaining notes are on the crystal's structure and ground state.", "The crystal's relaxation moved far from the starting structure."]}, "run_times": {"this_property": ["Our DFT code, r²SCAN single point with electric field gradients, 2 runs (6 atoms, spin-polarised): 2.2 min (1,820 k-points) and 2.4 min (3,900 k-points) on 16 vCPUs (AMD EPYC).", "Our DFT code, r²SCAN single point (6 atoms, 840 k-points, spin-polarised): 65 s on 16 vCPUs (AMD EPYC).", "Together these used 91 vCPU-minutes."]}}